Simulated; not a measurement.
{"formula": "BiCu2F6", "space_group": "C2/m", "property": "magnetic ground state among collinear orders", "method": {"name": "r²SCAN", "program": "dft", "known_error": "On oxides and halides that come out as metals without a U in our tests, it told rightly whether a magnet has a net moment or is an antiferromagnet in 25 of 44, and gave moments to 32 of 38 that have no magnetic order. Its competing phases and elements may have used one too. Put on one zero, their energies agreed within 0.13 meV per atom in nine of ten, but about one magnetic run in fifty ended in another state."}, "notes": ["The moments are spins alone, and a site's is that within a sphere whose radius is about 0.4 of its atom's shortest bond.", "A label such as F2 counts that element's sites, in the structure's order.", "The values with spin–orbit coupling rest on a further run, with no atom moved and the spins started along c. All the others leave it out.", "Without a U, r²SCAN can turn an insulating oxide or halide with moments into a metal.", "r²SCAN can give a metal moments that are too large, or that the real one lacks, and can choose the wrong order."], "caution": "Some of these results are doubtful; see the notes after them.", "values": {"magnetic_order": "ferromagnetic", "kind_of_order_is_decided_in_this_method": false, "net_moment_μB_per_formula_unit": 1.0, "magnetisation_T": 0.091, "site_moments_μB": {"Cu": 0.43, "F2": 0.03}, "spin_polarisation_at_fermi_level_percent": -100, "whole_band_gap_of_the_insulating_spin_eV": 3.04, "with_spin_orbit": {"sizes_of_spin_moments_μB": {"Cu": 0.43}, "net_spin_moment_μB_per_formula_unit": 1.0}, "without_it_on_the_same_k_points": {"sizes_of_spin_moments_μB": {"Cu": 0.43}, "net_spin_moment_μB_per_formula_unit": 1.0}, "list_of_orders": [{"order": "spins opposed in none of the Cu–Cu pairs at 3.20 Å, all at 3.58 Å, none at 4.02 Å and none at 5.15 Å", "energy_meV_per_magnetic_atom": -0.1}, {"order": "spins opposed in none of the Cu–Cu pairs at 3.20 Å, none at 3.58 Å, none at 4.02 Å and all at 5.15 Å", "energy_meV_per_magnetic_atom": -0.1}, {"order": "parallel spins", "energy_meV_per_magnetic_atom": 0}, {"order": "spins opposed in none of the Cu–Cu pairs at 3.20 Å, all at 3.58 Å, none at 4.02 Å and all at 5.15 Å", "energy_meV_per_magnetic_atom": 0.2}, {"order": "spins opposed in none of the Cu–Cu pairs at 3.20 Å, half at 3.58 Å, all at 4.02 Å and half at 5.15 Å", "energy_meV_per_magnetic_atom": 52}]}, "structure": {"cell": {"a": 10.885, "b": 4.017, "c": 7.294, "beta": 126.56}, "sites": [["Bi", "2a", 0, 0, 0], ["Cu", "4i", 0.1805, 0, 0.6238], ["F", "4i", 0.0045, 0, 0.6906], ["F", "4i", 0.2648, 0, 0.3468], ["F", "4i", 0.3627, 0, 0.9454]], "relaxed_in": "r²SCAN", "starting_structure": "a calculated one from the Alexandria database"}, "ground_state": {"method": "r²SCAN", "program": "dft", "energy_above_hull_meV_per_atom": 100}, "notes_on_the_results": {"notes": ["By their coarse meshes of k-points, the list's energies can be several meV off.", "The polarisation is averaged over about 0.1 eV, and is negative since it favours the minority spin.", "The magnetic order is undecided, since the lowest states are too close to rank with confidence. One of them has opposed spins and no net moment, and the values are for another. The pairs that F bridges at over 140° are Cu–F–Cu at 4.02 Å (152°).", "This is the lowest state found from 14 collinear starts. The list's distances and energies, per Cu, are from rougher runs with fewer k-points, on the structure relaxed from parallel spins. With the full k-points, and relaxed only where that promised a gain, the best other state lies within 0.1 meV per Cu of it. The list leaves out further states, from +0.4 up.", "It is a half-metal, with its gap in the majority spin."]}}